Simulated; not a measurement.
{"formula": "AgGe2O2(AsO4)", "space_group": "C2/c", "property": "Bader charges", "method": {"name": "r²SCAN, with Bader's analysis of the density", "program": "our DFT code", "known_error": "In our tests on over 100 crystals, our DFT code's and VASP's mean charges of an element differed by 0.01 e in the median, and by about 0.3 e at most, in perchlorates, where our DFT code's match a calculation with all the electrons."}, "notes": ["Sites are numbered by element in the order of the structure's list, and are given only where an element's atoms differ by 0.05 e or more.", "A Bader charge is not an oxidation state: in a salt it's usually smaller, and in an alloy it also counts how the atoms share the space.", "Our own script averages the atoms' charges, and gives any maximum of the density on a bond between two like atoms of a non-metal or metalloid to those atoms.", "The remaining notes are on the crystal's structure and ground state.", "r²SCAN puts Cu's and Ag's filled d levels too high, so such a compound's gap is typically 0.8 to 1.5 eV too narrow, and can close."], "values": {"mean_charges_e": {"Ag": 0.72, "Ge": 2.51, "As": 1.85, "O": -1.26}, "charges_of_unlike_sites_e": {"O1": -1.24, "O2": -1.24, "O3": -1.31}, "mean_basin_volumes_Å3": {"Ag": 16.9, "Ge": 7.9, "As": 15.1, "O": 14.3}}, "structure": {"cell": {"a": 10.476, "b": 9.503, "c": 5.582, "beta": 105.83}, "sites": [["Ag", "4e", 0, 0.0803, 0.25], ["Ge", "8f", 0.2265, 0.3995, 0.2216], ["As", "4e", 0, 0.717, 0.25], ["O", "8f", 0.1029, 0.1488, 0.6637], ["O", "8f", 0.1232, 0.2603, 0.103], ["O", "8f", 0.1986, 0.4625, 0.5013]], "relaxed_in": "r²SCAN", "starting_structure": "a calculated one from the Alexandria database"}, "ground_state": {"method": "r²SCAN", "program": "our DFT code", "energy_above_hull_meV_per_atom": 129, "magnetic_order": "none"}, "run_times": {"this_property": ["Our DFT code, r²SCAN single point with Bader charges (20 atoms, 144 k-points): 14 s on 16 vCPUs (AMD EPYC)."]}}